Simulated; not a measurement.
{"formula": "NaNbO3", "space_group": "Pbcm", "property": "an insulator's quasiparticle gap, as photoemission measures it", "method": {"name": "G₀W₀, starting from the crystal as relaxed in r²SCAN", "program": "dft", "settings": {"start": "HSE06"}, "as_run": ["G₀W₀ from HSE06, by the DFT code, on the structure that r²SCAN relaxed in the DFT code, with the screening's full dependence on frequency and without spin–orbit coupling or phonons."], "by_quantity": ["band gap, least direct gap: G₀W₀ from HSE06"], "in_general": "One step of many-body perturbation theory corrects a starting functional's band edges for screened exchange and correlation. Excitons, phonons and spin–orbit coupling, which usually lower absorption edges, are left out. Started from r²SCAN it averaged 0.1 eV above 24 simple solids' measured gaps, and started from HSE06 0.3, scattering by 0.2. From r²SCAN, shallow filled d levels left gaps too narrow, by 1.4 eV in CuCl and 0.5 in ZnO, probably partly because our basis is incomplete. The DFT code calculates the quasiparticle levels. Our own scripts extrapolate them in plane waves and k-points, interpolate the corrections onto the crystal's denser bands, and for heavy atoms may estimate spin–orbit coupling from its effect in r²SCAN."}, "notes": ["G₀W₀ from HSE06, by the DFT code, on the structure that r²SCAN relaxed in the DFT code, with the screening's full dependence on frequency and without spin–orbit coupling or phonons."], "structure": {"cell": {"a": 5.503, "b": 5.579, "c": 15.452}, "sites": [["Na", "4c", 0.2582, 0.25, 0], ["Na", "4d", 0.2598, 0.2034, 0.25], ["Nb", "8e", 0.2438, 0.724, 0.1252], ["O", "4c", 0.6827, 0.25, 0], ["O", "4d", 0.1812, 0.7752, 0.25], ["O", "8e", 0.0411, 0.0449, 0.1079], ["O", "8e", 0.4579, 0.0337, 0.6428]], "relaxed_in": "r²SCAN", "starting_structure": "a measured one from the Crystallography Open Database"}, "values": {"band_gap_by_G₀W₀_from_HSE06_in_eV": 4.56, "least_direct_gap_by_G₀W₀_from_HSE06_in_eV": 4.56, "excess_of_the_least_direct_gap_over_the_band_gap_by_G₀W₀_from_HSE06_in_eV": 0}, "notes_on_the_results": {"notes": ["Band gap by G₀W₀: 4.56 eV, direct, at Γ. Other k-points, in another valley or along a flat band, lie so near an edge in energy that whether the gap is direct is too close to tell. Taken at face value, the valence band is 0.01 eV lower at the zone-boundary point k = (0.5, 0.5, 0) than at Γ, and the conduction band is 0.04 eV higher at a point near k = (0.22, 0.2, 0) than at Γ. Here k is in the reciprocal axes of the conventional cell.", "In HSE06, G₀W₀'s two edge states lie 3.87 eV apart. With bare exact exchange in place of HSE06's exchange and correlation they would lie 13.1 eV apart, so screening takes back 8.6 eV. The quasiparticles' weights Z are 0.77 at the top and 0.81 at the bottom.", "Convergence: 16 k-points, with the screening and the empty bands cut off at 100 eV, give an unconverged 4.30 eV. Extrapolating the mesh, from 4 and 16 points, changes that by 0.00 eV. Extrapolating the basis, by runs with harder PAW files and cutoffs of up to 260 eV on a coarser mesh, from r²SCAN, and by a remainder that is fitted to higher cutoffs in small cells, changes it by +0.26 eV. The numerical error is about ±0.07 eV, mostly from the basis.", "Spin–orbit coupling changes r²SCAN's gap by under 0.02 eV."], "on_the_method": {"caveats": ["The numerical error is about ±0.07 eV, mostly from the basis."], "uncertainty_of_the_calculation": {"band gap": "0.07 eV"}}}, "run_times": {"this_calculation": ["G₀W₀@HSE06 quasiparticle energies with their ground state (40 atoms, 4 k-points, 1,237 bands, 100 eV screening cutoff): 41 s on 16 vCPUs (AMD EPYC).", "G₀W₀@HSE06 quasiparticle energies with their ground state (40 atoms, 16 k-points, 1,237 bands, 100 eV screening cutoff): 3.4 min on 60 vCPUs (Intel Xeon).", "G₀W₀@r²SCAN quasiparticle energies with their ground state, 2 runs (40 atoms, 2 k-points): 66 s (1,237 bands, 100 eV screening cutoff) and 98 s (1,319 bands, 105 eV screening cutoff) on 4 vCPUs.", "G₀W₀@r²SCAN quasiparticle energies with their ground state (40 atoms, 2 k-points, 2,443 bands, 165 eV screening cutoff): 47 s on 16 vCPUs (AMD EPYC).", "G₀W₀@r²SCAN quasiparticle energies with their ground state (40 atoms, 2 k-points, 4,677 bands, 260 eV screening cutoff): 3.5 min on 60 vCPUs (Intel Xeon).", "r²SCAN single point with band energies (40 atoms, 18 k-points, bands at 6 k-points): 18 s on 4 vCPUs (AMD EPYC).", "r²SCAN+SOC single point with band energies (40 atoms, 18 k-points, with a search for the band edges over many further k-points): 35 s on 16 vCPUs (AMD EPYC).", "Together these used 7.6 vCPU-hours."]}}